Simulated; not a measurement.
{"formula": "LaPd5Si2", "space_group": "Immm", "property": "surface energy and work function", "of": {"face": "(1 0 3)", "termination": "Si, with 2 Pd at 0.59 Å beneath it as cut"}, "method": {"name": "r²SCAN on a slab", "program": "dft", "known_error": "In our r²SCAN tests, work functions were 0.2 eV too low on average and up to 0.7 (37 faces of 16 crystals), and five elements' mean surface energies within 21% of measurement; compounds' are untested."}, "notes": ["The surface stress is rough: in our test on one face of a metal, it went from 0.8 to 1.9 N/m with the mesh and the thickness.", "The cut breaks 14.8 La–Pd (3.28 to 3.66 Å), 14.8 Pd–Pd (2.83 to 3.01 Å), 11.1 Pd–Si (2.36 to 2.55 Å), 3.7 La–Si (3.21 Å) and 1.9 La–La (3.95 Å) bonds per nm², for the two new faces together.", "The slab is bare and stoichiometric. A learned potential (PET-OMat) chose its cut and starting positions, from which r²SCAN relaxed it. A reconstruction may have been missed, and no other thickness was tried."], "values": {"surface_energy_J_per_m2": 1.24, "work_function_eV": 4.19, "tensile_surface_stress_averaged_over_directions_N_per_m": 1.9, "outer_atoms_move_out_from_slab_middle_A": {"Si": -0.09}}, "structure": {"cell": {"a": 3.95, "b": 7.029, "c": 9.798}, "sites": [["La", "2a", 0, 0, 0], ["Pd", "2d", 0.5, 0, 0.5], ["Pd", "8l", 0, 0.1948, 0.3466], ["Si", "4j", 0.5, 0, 0.2587]], "relaxed_in": "r²SCAN", "starting_structure": "a calculated one from the Open Quantum Materials Database", "slab": {"atoms": 40, "thickness_A": 12.6, "surface_cell": {"a": 7.03, "b": 8.45, "gamma": 114.6}}}, "ground_state": {"method": "r²SCAN", "program": "dft", "energy_above_hull_meV_per_atom": 26, "magnetic_order": "none"}, "run_times": {"this_property": ["The learned potential PET-OMat, first guess at the structure, which DFT may not use (8 atoms): 10 s on 4 vCPUs (AMD EPYC).", "The learned potential PET-OMat, screening and relaxations of candidate slabs, 3 runs (at most 112 atoms): from 34 s (1 face) to 3.8 min (13 faces) on 16 vCPUs, summing to 5.3 min.", "r²SCAN relaxation in a fixed cell, 4 runs (cell with vacuum, 5 steps): from 42 s (40 atoms, 36 k-points) to 1.7 min (24 atoms, 60 k-points) on 16 vCPUs, summing to 4.0 min.", "r²SCAN single point, 8 runs: from 14 s (8 atoms, 1,664 k-points) to 1.7 min (24 atoms, 196 k-points, cell with vacuum) on 16 vCPUs, summing to 8.0 min.", "Together these used 4.6 vCPU-hours.", "These runs were for 4 cuts of its faces together."]}}